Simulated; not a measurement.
{"material": "amorphous Zn₀.₈Ta₀.₂O₁.₃ on monolayer WS₂", "family": "amorphous insulators on monolayer channels", "design": {"channel": "WS2", "host": "Zn", "guest": "Ta", "share": 0.2, "nitrogen": 0}, "what": "one periodic stack of amorphous Zn₀.₈Ta₀.₂O₁.₃ and monolayer WS₂, with two interfaces", "formula": "Ta12W12Zn48H8O82S24", "method": "A stack is periodic, with one perfect trigonal prismatic sheet of 12 formula units between the two faces of a film of the insulator. The film was melted and quenched alone by the learned potential PET-MAD, with every mass set to 25 u, and four hydrogens on each face, which extra anions balance (two H₂O in an oxide). Restraints kept it within 21 Å, the anions apart, and each hydrogen on an anion near its face. That potential, with D3's dispersion, laid the sheet on the film and set the stack's height. Then r²SCAN+rVV10 relaxed its atoms for up to about eight steps at Γ, and r²SCAN at one other k-point lined up the sheet and the film's middle by the potentials at their atoms. The insulator's edges are medians over 6 cells of the glass alone, which PET-MAD quenched and r²SCAN relaxed. They are from PBE0 with 1/ε∞ of exact exchange, in one snapshot of PET-MAD's zero-point and 300 K vibrations. The sheet is cut from the 2H crystal, as r²SCAN+rVV10 relaxes that. Its edges are the free sheet's in HSE06, each moved as spin–orbit coupling moves r²SCAN's. The code is our DFT code, but for the crystal, the spin–orbit shifts and the glass's ε∞, which are VASP's.", "check_against_measurements": {"summary": "This method failed its check, against 20 barriers for holes by photoemission on MoS₂ and WS₂ of one or more layers. A change of insulator was 1.31 eV off (root mean square), where 0.5 was allowed and predicting no change gives 1.28. The values were 1.0 eV off, and the worst, one each of TiO₂ and ZnO, 2.5 eV. Three changes of channel on silica were 0.95 eV off, against 0.57. Six conduction edges by internal photoemission were from 0.4 eV too low to 1.4 eV too high. These figures are from before hydrogen was tethered to the anions in the melt. The channel's gap, which the barrier for electrons subtracts, is unchecked, as are the density, the permittivity and the bonds.", "properties": {}}, "caveats": ["The barriers rest on the dipoles of the film's faces, which the potential and the assumed amount of hydrogen set, and the standard errors leave that out. The potential feels no long-range field, and nothing keeps a film unpolarised. So a stack's barriers are for the film's middle, between faces whose own can differ by 2 eV. An insulator that is grown on a sheet may meet it quite differently, and its screening of the sheet's gap isn't included.", "A stack has a gap if r²SCAN gives it over 0.3 eV at its one k-point. The others are averaged in, and the mean is unsound if they are the majority.", "By our own rule, a cell is partly crystallised if its cations' strongest Bragg peak is over half a perfect crystal's. Glassy ones have 0.15 to 0.4 of it, and some lie between.", "The hybrid's gaps of these glasses can miss those of real films by about 2 eV either way. Silica's is 9.9 eV against a measured 8.9 (Afanas'ev and Stesmans, 2000).", "The quick quench leaves defects in some films, such as molecules of water, or silicon with under four anions."], "this_stack": {"electron_barrier_ev": 0.506, "hole_barrier_ev": 1.67, "r2scan_gap_at_one_k_point_ev": 2.349}, "mean_of_all_stacks": {"electron_barrier_ev": 0.797, "hole_barrier_ev": 1.379, "percent_with_a_gap": 100.0}, "partly_crystallised": false, "strongest_bragg_peak_of_the_cations": 0.203, "closest_pair_across_without_hydrogen": {"atoms": "S–O", "angstrom": 2.88}, "hydrogens_on_no_anion": 0, "quench_ps": 16.2, "structure_from_learned_potential": {"lattice_angstrom": [[10.97, 0.0, 0.0], [-5.485, 9.5, 0.0], [0.0, 0.0, 26.162]], "sites_fractional": [["W", 0.1753, 0.6558, 0.0619], ["S", 0.8428, 0.3239, 0.0022], ["S", 0.8426, 0.3225, 0.1214], ["W", 0.3429, 0.9885, 0.0604], ["S", 0.0085, 0.6555, 0.0022], ["S", 0.0099, 0.6572, 0.122], ["W", 0.1757, 0.1567, 0.0608], ["S", 0.8412, 0.8205, 0.0031], ["S", 0.8435, 0.824, 0.1222], ["W", 0.3419, 0.4891, 0.0623], ["S", 0.0077, 0.1557, 0.0016], ["S", 0.0091, 0.1558, 0.1213], ["W", 0.5085, 0.822, 0.0615], ["S", 0.1761, 0.4896, 0.0022], ["S", 0.1755, 0.4901, 0.122], ["W", 0.5094, 0.3233, 0.0619], ["S", 0.1747, 0.9883, 0.0013], ["S", 0.1783, 0.9906, 0.1195], ["W", 0.6756, 0.656, 0.0631], ["S", 0.3439, 0.3241, 0.0017], ["S", 0.3416, 0.3214, 0.1212], ["W", 0.8425, 0.9889, 0.0616], ["S", 0.5096, 0.6556, 0.0029], ["S", 0.5084, 0.6566, 0.1221], ["W", 0.6766, 0.1559, 0.0612], ["S", 0.3419, 0.8207, 0.0015], ["S", 0.3425, 0.824, 0.121], ["W", 0.843, 0.4898, 0.0626], ["S", 0.5101, 0.157, 0.0018], ["S", 0.5082, 0.155, 0.1202], ["W", 0.0089, 0.8219, 0.0618], ["S", 0.6767, 0.4912, 0.0036], ["S", 0.6752, 0.4886, 0.1227], ["W", 0.0094, 0.323, 0.0619], ["S", 0.6757, 0.9881, 0.0018], ["S", 0.6755, 0.9886, 0.1206], ["O", 0.8515, 0.7494, 0.4031], ["O", 0.7033, 0.1518, 0.8956], ["O", 0.8637, 0.3927, 0.5572], ["O", 0.0633, 0.3021, 0.3568], ["Ta", 0.2896, 0.1618, 0.7868], ["O", 0.123, 0.9679, 0.6625], ["Ta", 0.4682, 0.6682, 0.6064], ["O", 0.5738, 0.2946, 0.5073], ["Zn", 0.067, 0.2812, 0.7774], ["O", 0.9399, 0.6702, 0.7366], ["O", 0.7143, 0.4469, 0.3946], ["O", 0.0072, 0.2888, 0.2499], ["O", 0.8873, 0.1592, 0.8101], ["Ta", 0.7874, 0.7694, 0.8656], ["Zn", 0.0942, 0.0308, 0.3359], ["Zn", 0.2133, 0.8986, 0.2537], ["Zn", 0.7635, 0.3456, 0.4892], ["O", 0.3877, 0.3138, 0.4168], ["Zn", 0.5103, 0.9041, 0.5128], ["O", 0.2515, 0.9751, 0.7982], ["Ta", 0.872, 0.1306, 0.4572], ["O", 0.8255, 0.5572, 0.4891], ["O", 0.5116, 0.5315, 0.6194], ["O", 0.157, 0.7059, 0.241], ["O", 0.6903, 0.1415, 0.2124], ["O", 0.1019, 0.4608, 0.7452], ["Ta", 0.5296, 0.9493, 0.3842], ["O", 0.8604, 0.7014, 0.6081], ["O", 0.8288, 0.9329, 0.4705], ["O", 0.5809, 0.8904, 0.325], ["Zn", 0.7475, 0.8021, 0.352], ["O", 0.5863, 0.1292, 0.8014], ["Zn", 0.472, 0.3953, 0.4854], ["Zn", 0.4688, 0.3733, 0.6693], ["Zn", 0.3898, 0.1941, 0.2891], ["Zn", 0.82, 0.081, 0.8769], ["O", 0.0895, 0.0447, 0.7568], ["O", 0.802, 0.1346, 0.5225], ["O", 0.0865, 0.6968, 0.5648], ["Zn", 0.3201, 0.0262, 0.6526], ["O", 0.3968, 0.9838, 0.8933], ["O", 0.8998, 0.3251, 0.4475], ["O", 0.5208, 0.1201, 0.3896], ["O", 0.8561, 0.941, 0.8979], ["Zn", 0.3572, 0.1204, 0.4203], ["Zn", 0.2841, 0.6485, 0.2432], ["O", 0.5617, 0.8215, 0.6506], ["Zn", 0.8842, 0.0041, 0.7582], ["Zn", 0.9089, 0.8509, 0.2661], ["O", 0.7385, 0.1897, 0.3112], ["O", 0.3366, 0.5312, 0.2743], ["O", 0.8968, 0.9755, 0.3239], ["O", 0.5419, 0.0496, 0.5608], ["Zn", 0.5473, 0.4588, 0.8688], ["O", 0.0793, 0.7519, 0.453], ["O", 0.2705, 0.9678, 0.5778], ["O", 0.7356, 0.8435, 0.8061], ["O", 0.0066, 0.5843, 0.3721], ["O", 0.457, 0.9894, 0.6839], ["Zn", 0.5336, 0.4487, 0.3705], ["Ta", 0.4397, 0.1496, 0.5528], ["O", 0.2423, 0.5041, 0.4275], ["Ta", 0.0663, 0.6033, 0.7702], ["O", 0.7785, 0.1436, 0.6306], ["Zn", 0.2549, 0.8565, 0.8507], ["O", 0.5036, 0.5812, 0.4749], ["Zn", 0.1822, 0.3489, 0.2919], ["Zn", 0.1226, 0.1261, 0.5206], ["Ta", 0.6362, 0.6887, 0.7535], ["O", 0.0642, 0.8298, 0.3133], ["O", 0.337, 0.8336, 0.3783], ["Zn", 0.3091, 0.5769, 0.4949], ["O", 0.3441, 0.0257, 0.4868], ["Zn", 0.8262, 0.6875, 0.6772], ["Zn", 0.0548, 0.4466, 0.3979], ["O", 0.372, 0.4692, 0.871], ["Zn", 0.6663, 0.2852, 0.349], ["Ta", 0.8794, 0.6024, 0.4205], ["Zn", 0.7954, 0.2649, 0.7948], ["Zn", 0.1067, 0.8761, 0.734], ["O", 0.9699, 0.1755, 0.7117], ["O", 0.4011, 0.039, 0.2676], ["O", 0.6324, 0.5323, 0.7118], ["Zn", 0.5466, 0.1495, 0.7286], ["O", 0.7384, 0.3054, 0.723], ["O", 0.9479, 0.7443, 0.864], ["Zn", 0.3893, 0.7857, 0.7062], ["O", 0.6668, 0.5854, 0.8103], ["Zn", 0.9929, 0.9187, 0.4481], ["Zn", 0.5848, 0.9986, 0.6284], ["O", 0.1574, 0.9997, 0.4022], ["O", 0.6546, 0.6422, 0.9079], ["Zn", 0.4342, 0.6372, 0.4095], ["O", 0.4275, 0.2382, 0.8409], ["Zn", 0.6607, 0.7655, 0.4858], ["O", 0.0563, 0.2176, 0.5698], ["Zn", 0.8742, 0.5768, 0.5623], ["O", 0.8479, 0.484, 0.2621], ["Zn", 0.7508, 0.4849, 0.7571], ["O", 0.2361, 0.2101, 0.3115], ["Zn", 0.8737, 0.2726, 0.6907], ["Ta", 0.1935, 0.8402, 0.512], ["Zn", 0.5663, 0.0126, 0.2658], ["O", 0.0233, 0.4009, 0.6345], ["Zn", 0.2656, 0.3461, 0.5878], ["O", 0.2845, 0.5286, 0.5648], ["Zn", 0.8335, 0.3063, 0.2498], ["O", 0.5632, 0.7788, 0.5486], ["O", 0.538, 0.8465, 0.443], ["O", 0.2592, 0.3202, 0.6623], ["O", 0.8824, 0.4667, 0.8033], ["O", 0.3101, 0.7594, 0.507], ["Ta", 0.9067, 0.2562, 0.5819], ["O", 0.0588, 0.9266, 0.522], ["O", 0.3232, 0.2529, 0.5358], ["O", 0.6267, 0.348, 0.899], ["O", 0.4632, 0.2227, 0.6201], ["O", 0.5585, 0.3628, 0.3085], ["Ta", 0.5446, 0.1498, 0.8692], ["O", 0.4716, 0.6893, 0.7468], ["Zn", 0.8779, 0.1435, 0.3325], ["Zn", 0.1493, 0.5858, 0.5992], ["Zn", 0.1907, 0.4456, 0.6823], ["Zn", 0.7022, 0.5221, 0.2719], ["Zn", 0.1612, 0.8245, 0.377], ["O", 0.0746, 0.9564, 0.2282], ["O", 0.4924, 0.8085, 0.2333], ["O", 0.7866, 0.8239, 0.7133], ["O", 0.1533, 0.6702, 0.832], ["O", 0.72, 0.7027, 0.2744], ["O", 0.5599, 0.6372, 0.3605], ["Zn", 0.5279, 0.6868, 0.2864], ["O", 0.4046, 0.2185, 0.7281], ["Zn", 0.0113, 0.6306, 0.2922], ["O", 0.2023, 0.7545, 0.7285], ["Zn", 0.1087, 0.1314, 0.6836], ["O", 0.2996, 0.6353, 0.6508], ["O", 0.2323, 0.2955, 0.8032], ["O", 0.0652, 0.1799, 0.4553], ["Zn", 0.04, 0.868, 0.598], ["Zn", 0.2089, 0.3043, 0.4024], ["O", 0.7529, 0.0683, 0.4004], ["H", 0.0076, 0.2417, 0.2188], ["H", 0.0728, 0.9807, 0.193], ["H", 0.5271, 0.8086, 0.1995], ["H", 0.6319, 0.1597, 0.1898], ["H", 0.9422, 0.6548, 0.8571], ["H", 0.3025, 0.3965, 0.8456], ["H", 0.7112, 0.3869, 0.9191], ["H", 0.3274, 0.4569, 0.9038]]}, "structure_after_r2scan": {"lattice_angstrom": [[10.97, 0.0, 0.0], [-5.485, 9.5, 0.0], [0.0, 0.0, 26.162]], "sites_fractional": [["W", 0.2017, 0.6659, 0.0649], ["S", 0.8694, 0.3334, 0.0047], ["S", 0.8683, 0.3317, 0.1248], ["W", 0.3685, 0.9987, 0.0634], ["S", 0.0351, 0.6652, 0.0047], ["S", 0.0356, 0.6668, 0.1252], ["W", 0.2028, 0.1658, 0.064], ["S", 0.8684, 0.831, 0.0047], ["S", 0.8688, 0.8321, 0.1246], ["W", 0.3683, 0.4988, 0.0649], ["S", 0.0351, 0.1659, 0.0044], ["S", 0.0358, 0.1645, 0.1243], ["W", 0.535, 0.8324, 0.0645], ["S", 0.202, 0.4991, 0.0048], ["S", 0.2022, 0.4997, 0.1251], ["W", 0.5357, 0.3331, 0.0643], ["S", 0.2014, 0.9985, 0.0037], ["S", 0.2041, 0.9996, 0.1235], ["W", 0.7023, 0.666, 0.0648], ["S", 0.3695, 0.3335, 0.0041], ["S", 0.3686, 0.3316, 0.1245], ["W", 0.8683, 0.9979, 0.0642], ["S", 0.5348, 0.6656, 0.005], ["S", 0.5354, 0.6656, 0.1246], ["W", 0.7026, 0.1654, 0.0642], ["S", 0.3681, 0.8309, 0.0042], ["S", 0.3683, 0.8337, 0.1243], ["W", 0.8694, 0.4995, 0.0653], ["S", 0.536, 0.1661, 0.0042], ["S", 0.5345, 0.1654, 0.1233], ["W", 0.0355, 0.8324, 0.0646], ["S", 0.7038, 0.5006, 0.0054], ["S", 0.7016, 0.4988, 0.1251], ["W", 0.0355, 0.3325, 0.0648], ["S", 0.7018, 0.9982, 0.0042], ["S", 0.7024, 0.9987, 0.1242], ["O", 0.8443, 0.7467, 0.4026], ["O", 0.6946, 0.1498, 0.896], ["O", 0.8603, 0.3894, 0.5566], ["O", 0.0637, 0.2789, 0.3565], ["Ta", 0.2852, 0.1651, 0.7861], ["O", 0.1171, 0.9686, 0.6623], ["Ta", 0.4621, 0.6669, 0.6045], ["O", 0.5665, 0.2923, 0.5061], ["Zn", 0.0608, 0.2809, 0.7771], ["O", 0.9357, 0.6716, 0.7368], ["O", 0.7005, 0.45, 0.3948], ["O", 0.0269, 0.3182, 0.243], ["O", 0.8811, 0.1613, 0.8102], ["Ta", 0.7882, 0.77, 0.8648], ["Zn", 0.0844, 0.0229, 0.3345], ["Zn", 0.1929, 0.8801, 0.2508], ["Zn", 0.7571, 0.3418, 0.4895], ["O", 0.3766, 0.3094, 0.415], ["Zn", 0.5029, 0.9008, 0.5112], ["O", 0.2451, 0.9774, 0.7975], ["Ta", 0.8636, 0.1243, 0.4593], ["O", 0.8227, 0.5525, 0.4884], ["O", 0.5051, 0.5298, 0.6181], ["O", 0.1507, 0.6889, 0.2441], ["O", 0.6845, 0.1392, 0.2251], ["O", 0.097, 0.4618, 0.745], ["Ta", 0.5216, 0.95, 0.3827], ["O", 0.8561, 0.6972, 0.6082], ["O", 0.8188, 0.9263, 0.4705], ["O", 0.5923, 0.926, 0.322], ["Zn", 0.7369, 0.7882, 0.3504], ["O", 0.5807, 0.1302, 0.8015], ["Zn", 0.4663, 0.3932, 0.4833], ["Zn", 0.4636, 0.3746, 0.6693], ["Zn", 0.3869, 0.1835, 0.283], ["Zn", 0.8083, 0.0766, 0.876], ["O", 0.0842, 0.048, 0.7565], ["O", 0.7963, 0.1285, 0.5251], ["O", 0.0818, 0.697, 0.5643], ["Zn", 0.3137, 0.0267, 0.6522], ["O", 0.3862, 0.9861, 0.8936], ["O", 0.8915, 0.3169, 0.4484], ["O", 0.5103, 0.1181, 0.3875], ["O", 0.8511, 0.9413, 0.8968], ["Zn", 0.3453, 0.117, 0.4191], ["Zn", 0.2576, 0.6098, 0.2484], ["O", 0.5567, 0.8213, 0.6482], ["Zn", 0.8785, 0.0054, 0.758], ["Zn", 0.9002, 0.8405, 0.2657], ["O", 0.8086, 0.2634, 0.3253], ["O", 0.3295, 0.5035, 0.2731], ["O", 0.8836, 0.9637, 0.3226], ["O", 0.5334, 0.0472, 0.5593], ["Zn", 0.5467, 0.4619, 0.8688], ["O", 0.0737, 0.7506, 0.4508], ["O", 0.2628, 0.9682, 0.5769], ["O", 0.7333, 0.8451, 0.8054], ["O", 0.9923, 0.5727, 0.3706], ["O", 0.4513, 0.9903, 0.6835], ["Zn", 0.5227, 0.4471, 0.3693], ["Ta", 0.4322, 0.1491, 0.5521], ["O", 0.2233, 0.5005, 0.4256], ["Ta", 0.0631, 0.6048, 0.7705], ["O", 0.7694, 0.1454, 0.6323], ["Zn", 0.2417, 0.8587, 0.8513], ["O", 0.4896, 0.5745, 0.471], ["Zn", 0.1721, 0.3207, 0.2903], ["Zn", 0.1132, 0.119, 0.5238], ["Ta", 0.6325, 0.6922, 0.7525], ["O", 0.0503, 0.8169, 0.3121], ["O", 0.3303, 0.8259, 0.3728], ["Zn", 0.2938, 0.5706, 0.4928], ["O", 0.3359, 0.0243, 0.4859], ["Zn", 0.8213, 0.6859, 0.6772], ["Zn", 0.0224, 0.4164, 0.3879], ["O", 0.3796, 0.4857, 0.8649], ["Zn", 0.6628, 0.2847, 0.3511], ["Ta", 0.872, 0.599, 0.4195], ["Zn", 0.7901, 0.2683, 0.7958], ["Zn", 0.0998, 0.8775, 0.734], ["O", 0.963, 0.1762, 0.7116], ["O", 0.3831, 0.0213, 0.2591], ["O", 0.6266, 0.5331, 0.7122], ["Zn", 0.5424, 0.1508, 0.7282], ["O", 0.7337, 0.3094, 0.7242], ["O", 0.9558, 0.7544, 0.8614], ["Zn", 0.3835, 0.7873, 0.7053], ["O", 0.6673, 0.5904, 0.8099], ["Zn", 0.9852, 0.9156, 0.4471], ["Zn", 0.577, 0.9979, 0.627], ["O", 0.1479, 0.9949, 0.3999], ["O", 0.662, 0.6423, 0.9085], ["Zn", 0.4134, 0.6358, 0.4062], ["O", 0.4211, 0.2394, 0.8409], ["Zn", 0.6464, 0.759, 0.4815], ["O", 0.0506, 0.2128, 0.5737], ["Zn", 0.8698, 0.574, 0.5615], ["O", 0.8428, 0.4863, 0.2503], ["Zn", 0.7467, 0.4886, 0.7589], ["O", 0.2088, 0.167, 0.2895], ["Zn", 0.8692, 0.2772, 0.6916], ["Ta", 0.1862, 0.8378, 0.5104], ["Zn", 0.5296, 0.9738, 0.2576], ["O", 0.0181, 0.402, 0.635], ["Zn", 0.2614, 0.3462, 0.588], ["O", 0.2772, 0.5267, 0.5636], ["Zn", 0.8452, 0.3114, 0.2535], ["O", 0.5557, 0.7745, 0.5462], ["O", 0.5242, 0.8389, 0.4408], ["O", 0.2546, 0.322, 0.6629], ["O", 0.8803, 0.471, 0.8046], ["O", 0.3022, 0.7571, 0.5059], ["Ta", 0.9006, 0.2528, 0.5836], ["O", 0.0492, 0.9202, 0.5211], ["O", 0.3157, 0.2507, 0.5356], ["O", 0.6212, 0.3481, 0.8989], ["O", 0.4556, 0.2214, 0.6197], ["O", 0.5454, 0.3504, 0.3087], ["Ta", 0.5366, 0.1492, 0.8691], ["O", 0.4682, 0.6932, 0.7456], ["Zn", 0.857, 0.1226, 0.3353], ["Zn", 0.1433, 0.5846, 0.5982], ["Zn", 0.1878, 0.4491, 0.6821], ["Zn", 0.6913, 0.5026, 0.2703], ["Zn", 0.1537, 0.8166, 0.3748], ["O", 0.051, 0.9258, 0.2185], ["O", 0.4778, 0.7784, 0.2352], ["O", 0.7822, 0.8254, 0.712], ["O", 0.1536, 0.6716, 0.8318], ["O", 0.7128, 0.6867, 0.2755], ["O", 0.544, 0.6351, 0.3585], ["Zn", 0.519, 0.6537, 0.2815], ["O", 0.402, 0.2205, 0.7278], ["Zn", 0.9943, 0.6163, 0.2916], ["O", 0.1968, 0.7562, 0.7283], ["Zn", 0.1016, 0.1327, 0.6828], ["O", 0.2947, 0.6373, 0.6494], ["O", 0.2294, 0.3002, 0.8017], ["O", 0.0571, 0.1748, 0.4592], ["Zn", 0.0361, 0.8642, 0.5981], ["Zn", 0.2006, 0.3084, 0.4095], ["O", 0.7404, 0.0626, 0.4032], ["H", 0.0342, 0.2865, 0.2093], ["H", 0.0941, 0.0276, 0.2203], ["H", 0.505, 0.7727, 0.2005], ["H", 0.6394, 0.1655, 0.1992], ["H", 0.9473, 0.6622, 0.8584], ["H", 0.3065, 0.4101, 0.8411], ["H", 0.7084, 0.3867, 0.9175], ["H", 0.3356, 0.4924, 0.8958]]}, "definitions": "The barrier for holes is the channel's valence edge less the insulator's, and that for electrons is the insulator's conduction edge less the channel's. By our own rule, the glass's valence edge passes over one filled level for every 20 anions, which in oxides usually puts it 0.2 to 0.7 eV under the highest, and with nitrogen can put it further. Its conduction edge passes over up to as many empty levels that are spread over fewer than ten atoms.", "run_times": ["r²SCAN and HSE06 on the channel in our DFT code, 2 runs (3 to 12 atoms): 22 to 28 s each on 16 vCPUs (AMD EPYC, Intel Xeon).", "melt, quench and vibrations of the glass with PET-MAD, 6 runs (115 atoms): 2,824 to 3,117 s each on 4 vCPUs (AMD EPYC).", "r²SCAN relaxation of the glass in our DFT code, 6 runs (115 atoms): 147 to 1,244 s each on 16 vCPUs (AMD EPYC, Intel Xeon).", "levels of the glass in our DFT code, once with HSE06 and twice with dielectric-dependent PBE0, 6 runs (115 atoms): 307 to 850 s each on 16 vCPUs (AMD EPYC, Intel Xeon).", "melt and quench of the film with PET-MAD, 16 runs (150 atoms): 2,291 to 3,642 s each on 4 vCPUs (AMD EPYC).", "relaxation of the sheet on the film with PET-MAD and D3, 16 runs (186 atoms): 314 to 884 s each on 4 vCPUs (AMD EPYC, Intel Xeon).", "r²SCAN+rVV10 relaxation of the stack in our DFT code, 16 runs (186 atoms): 72 to 226 s each on 16 vCPUs (AMD EPYC, Intel Xeon)."]}